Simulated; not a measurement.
{"material": "amorphous Sb₂₇Ge₂₂Sn₁₅Te₃₆", "nominal_atomic_percent": {"Ge": 22.0, "Sb": 27.0, "Sn": 15.0, "Te": 36.0}, "how_its_cells_were_made": "A learned potential (a NEP) cooled 6 melts of about 100 atoms (starting temperature 1200 K) at 0.7 K/ps, under 0.3 GPa, and another, PET-MAD, annealed them. VASP, in r²SCAN+rVV10 without spin, then relaxed each glass's atoms and volume at 0 K. The melts were cooled under a load, which was chosen to bring six trial glasses near their measured densities. So fast a quench leaves more disorder than a real glass has, and the composition may really crystallise or unmix.", "cell": "Number 4 of 6. One cell's values scatter about the glass's.", "atoms_in_the_cell": {"Ge": 23, "Sb": 28, "Sn": 15, "Te": 37}, "structure": {"method": "A learned potential's quench, last relaxed in r²SCAN+rVV10 by our DFT code.", "cubic_cell_side_angstrom": 14.863, "positions_angstrom": {"Ge": [[2.44, 9.72, 14.32], [6.46, 12.14, 11.64], [8.83, 11.31, 8.64], [1.37, 0.16, 3.05], [13.76, 0.97, 14.26], [1.21, 2.92, 9.22], [5.96, 1.44, 10.72], [13.53, 12.82, 10.13], [14.53, 12.06, 12.27], [11.12, 12.01, 9.72], [14.04, 4.12, 8.39], [13.0, 4.03, 5.05], [9.26, 9.82, 2.17], [13.16, 9.85, 0.39], [6.16, 13.97, 9.96], [14.86, 10.39, 2.13], [10.76, 12.86, 12.25], [3.63, 11.63, 2.81], [6.02, 12.11, 2.3], [1.48, 1.8, 11.44], [11.17, 5.71, 4.51], [3.91, 1.7, 12.13], [6.98, 14.34, 1.81]], "Sb": [[12.65, 12.3, 14.19], [6.28, 3.81, 2.29], [10.05, 10.44, 4.66], [8.39, 12.29, 13.63], [5.33, 7.84, 1.87], [6.31, 9.14, 5.97], [4.89, 9.37, 13.33], [5.27, 1.2, 2.88], [3.56, 9.15, 3.86], [13.95, 14.05, 1.96], [1.82, 11.89, 0.87], [1.57, 7.36, 0.42], [0.72, 2.23, 4.65], [0.96, 9.7, 12.05], [3.81, 11.53, 11.65], [0.84, 14.42, 12.83], [0.96, 8.13, 3.13], [6.93, 10.06, 0.84], [14.1, 7.94, 13.63], [11.13, 8.23, 1.05], [9.05, 9.14, 7.03], [3.29, 3.1, 5.66], [11.44, 0.71, 12.6], [7.64, 13.64, 7.79], [2.22, 4.1, 0.61], [2.97, 1.25, 1.18], [7.37, 0.04, 14.1], [3.56, 14.41, 13.76]], "Sn": [[2.14, 10.55, 6.27], [5.91, 5.34, 11.42], [6.63, 4.64, 5.13], [13.37, 10.47, 6.97], [10.82, 3.8, 10.57], [9.57, 6.92, 12.49], [2.86, 6.2, 6.88], [12.47, 2.97, 1.33], [13.59, 14.83, 6.99], [8.45, 3.8, 14.6], [4.12, 9.32, 9.5], [11.57, 7.17, 8.31], [8.71, 2.73, 8.12], [5.44, 0.84, 6.09], [9.16, 14.17, 3.55]], "Te": [[13.22, 5.64, 10.34], [12.0, 8.21, 4.08], [5.75, 2.81, 8.5], [7.92, 2.89, 11.76], [12.29, 0.96, 3.42], [3.54, 13.82, 9.71], [10.62, 9.34, 13.14], [14.85, 4.24, 2.63], [2.89, 13.5, 4.55], [7.26, 12.06, 4.62], [9.89, 0.92, 0.21], [12.47, 9.63, 9.74], [7.37, 7.2, 3.68], [0.06, 3.23, 13.16], [12.04, 2.79, 7.3], [2.66, 5.03, 9.57], [9.48, 0.18, 9.34], [2.1, 1.13, 7.55], [7.19, 6.53, 13.89], [3.76, 4.87, 3.05], [5.56, 7.21, 7.99], [9.25, 5.8, 6.23], [7.37, 10.0, 10.43], [4.74, 11.27, 7.34], [9.14, 6.26, 9.82], [14.5, 5.8, 6.47], [1.55, 8.56, 8.32], [13.43, 0.55, 9.95], [3.58, 7.35, 11.91], [11.07, 4.72, 13.41], [10.17, 4.44, 2.46], [10.07, 12.23, 1.41], [11.44, 12.73, 6.87], [13.77, 11.93, 3.93], [4.66, 3.72, 13.6], [0.37, 12.4, 8.11], [8.11, 1.93, 5.36]]}}, "density": {"method": "The volume that VASP's r²SCAN+rVV10 gave after the learned potential's quench.", "known_error": "It was about 4% under the measured density in 32 chalcogenide glasses and films.", "g_per_cm3": 5.86}, "thermal_conductivity": {"method": "Calculated by the harmonic theory of Allen and Feldman, in r²SCAN+rVV10 without spin, by our plane-wave PAW DFT code. That relaxed the cell's atoms again at its volume, to 0.003 eV/Å, and found its force constants by perturbation theory, at 300 eV and Γ. They were interpolated to 4×4×4 wavevectors. The long-ranged forces of the Born charges are left out in this cell, where the filled and empty levels at that k-point, which may be a defect's, lie within 0.5 eV, and the levels there are smeared by 0.05 eV. A mode's diffusivity sums its couplings to the others by the heat flux, and we gave that sum's delta function a Gaussian's standard deviation of 0.29 meV, which is four spacings of the lower half of the modes. The modes have Bose–Einstein statistics, and the structure is frozen at every temperature. Anharmonicity, the long free paths of sound waves, any electrons' heat and a film's interfaces are left out.", "known_error": "It usually reads low, and it failed its check on changes. For about 35 chalcogenide glasses and films at room temperature, it gave a median of about 0.75 of the measured value, and 0.6 to 1.15 for eight in ten. Most bulk selenides read about 0.7, as did Ge₂Sb₂Te₅, the best-measured film, while one laboratory's films and two Te-rich glasses mostly read high. It followed the changes among bulk Ge–Ga–Se glasses, but among like tellurides it did worse than assuming none. Other temperatures are unchecked, and many such glasses soften or crystallise below 600 K.", "at_300_k_w_per_m_k": 0.159, "along_x_y_and_z_at_300_k_w_per_m_k": [0.158, 0.15, 0.17], "by_temperature_w_per_m_k": {"100 K": 0.149, "150 K": 0.155, "200 K": 0.157, "250 K": 0.158, "300 K": 0.159, "400 K": 0.16, "500 K": 0.16, "600 K": 0.16}}, "run_times": ["r²SCAN+rVV10 relaxation, perturbation theory and Allen–Feldman sums in our DFT code (103 atoms): 2,939 s on 16 vCPUs (AMD EPYC)."]}